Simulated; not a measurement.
{"formula": "CaEuTi2N4", "space_group": "Pmm2", "property": "relaxed structure and formation energy", "method": {"name": "r²SCAN", "program": "dft", "known_error": "On compounds other than oxides and halides in our tests, it missed measured formation enthalpies by 0.06 eV per atom and volumes by 1.6% on average. Its competing phases and elements may have used any of our builds. Put on one zero, their energies agreed within 0.13 meV per atom in nine of ten, but about one magnetic run in fifty ended in another state."}, "notes": ["A learned potential took the relaxation's first steps, and DFT finished it. No distortion of lower symmetry was looked for, except any that an order of spins or orbitals brings, so the crystal may be unstable against one.", "The hull is built from a list of measured and predicted phases of these elements, in the same method. Most of those were relaxed by a learned potential and then loosely by DFT, which in a few left the potential's cell as it was.", "In our tests the cohesive energies of 22 transition metals missed by 0.4 eV per atom on average, and a compound carries its elements' errors in proportion.", "The states at the Fermi level are averaged over about 0.1 eV.", "A label such as Ti1 counts that element's sites, in the structure's order.", "Our list of phases has no other structure of this formula, so none was compared.", "r²SCAN can make the volume of a compound of divalent Eu 5% too small.", "r²SCAN can choose the wrong magnetic order in a metal."], "caution": "Some of these results are doubtful; see the notes after them.", "structure": {"cell": {"a": 3.659, "b": 3.946, "c": 7.539}, "sites": [["Ca", "1a", 0, 0, 0], ["Eu", "1d", 0.5, 0.5, 0.3103], ["Ti", "1a", 0, 0, 0.5666], ["Ti", "1d", 0.5, 0.5, 0.7445], ["N", "1a", 0, 0, 0.3196], ["N", "1b", 0, 0.5, 0.6278], ["N", "1c", 0.5, 0, 0.6813], ["N", "1d", 0.5, 0.5, 0.9893]], "relaxed_in": "r²SCAN", "before_relaxation": {"source": "a calculated one from the Open Quantum Materials Database", "space_group": "P4mm", "cell": {"a": 3.822, "c": 7.499}, "sites": [["Ca", "1a", 0, 0, 0], ["Eu", "1b", 0.5, 0.5, 0.3121], ["Ti", "1a", 0, 0, 0.5603], ["Ti", "1b", 0.5, 0.5, 0.742], ["N", "1a", 0, 0, 0.313], ["N", "1b", 0.5, 0.5, 0.9892], ["N", "2c", 0.5, 0, 0.6492]]}}, "values": {"formation_energy_eV_per_atom": -1.646, "energy_above_hull_meV_per_atom": 3, "cohesive_energy_eV_per_atom": 5.74, "band_gap_eV": 0.0, "states_at_fermi_level_per_eV_per_atom": 0.2, "unenhanced_sommerfeld_coefficient_mJ_per_K2_per_mol_of_atoms": 0.48, "density_g_per_cm3": 5.24, "volume_Å3_per_atom": 13.61, "magnetic_order": "ferromagnetic", "kind_of_order_is_decided_in_this_method": false, "net_moment_μB_per_formula_unit": 6.89, "dimensions_of_bonding": 3, "is_polar": true, "nearest_neighbours_Å": {"Ti–N": 1.85, "Ca–N": 2.41, "Eu–N": 2.42}, "neighbours": {"Ca": "7 N (1 at 2.41, 4 at 2.69 and 2 at 3.02 Å) [2 more N at 3.43 Å]", "Eu": "7 N (1 at 2.42, 4 at 2.69 and 2 at 3.01 Å), 5 Ti (1 at 3.27 and 4 at 3.31 Å), 4 Ca at 3.57 Å and 2 Eu at 3.66 Å [2 more N at 3.42 Å]", "Ti1": "5 N (1 at 1.86, 2 at 2.02 and 2 at 2.03 Å), 4 Ti at 3.01 Å, 1 Ca at 3.27 Å and 4 Eu at 3.31 Å", "Ti2": "5 N (1 at 1.85 and 4 at 2.03 Å), 4 Ti at 3.01 Å and 1 Eu at 3.27 Å", "N1": "1 Ti at 1.86 Å, 1 Ca at 2.41 Å and 4 Eu at 2.69 Å", "N2": "4 Ti at 2.03 Å and 2 Eu at 3.01 Å", "N3": "4 Ti (2 at 2.02 and 2 at 2.03 Å) and 2 Ca at 3.02 Å", "N4": "1 Ti at 1.85 Å, 1 Eu at 2.42 Å and 4 Ca at 2.69 Å"}, "shortest_distances_of_other_pairs_Å": {"Ca–Ca": 3.66}, "lowest_mixture_of_other_formulas": [{"formula": "CaTiN2", "space_group": "Pmmn", "share_of_atoms": 0.5, "formation_energy_eV_per_atom": -1.64}, {"formula": "EuTiN2", "space_group": "Pmmn", "share_of_atoms": 0.5, "formation_energy_eV_per_atom": -1.657, "structure_is_by_analogy": true}], "energy_above_that_mixture_meV_per_atom": 3}, "notes_on_the_results": {"notes": ["The crystal's relaxation began in space group P4mm with 8 atoms in the primitive cell, and didn't keep that symmetry.", "Through its 7 N, Ca shares faces with 2 Ca, edges with 2 Ca, 4 Eu and 5 Ti, and corners with 4 Ca and 3 Ti. Through its 7 N, Eu shares faces with 2 Eu, edges with 4 Ca, 2 Eu and 5 Ti, and corners with 4 Eu and 3 Ti. Through its 5 N, Ti1 shares edges with 1 Ca, 4 Eu and 4 Ti, and corners with 3 Ca and 4 Ti (Ti–N–Ti 129 to 154°). Through its 5 N, Ti2 shares edges with 4 Ca, 1 Eu and 4 Ti, and corners with 3 Eu and 4 Ti (Ti–N–Ti 129 to 153°).", "The formation energy is relative to fcc Ca, distorted bcc Eu (antiferromagnetic in r²SCAN), ω-Ti (lower in r²SCAN than its usual form) and N₂ molecules.", "The magnetic order is undecided, since the lowest states are too close to rank with confidence.", "The starting structure's symmetry leaves electrons in a partly filled degenerate level, so strains that split it were tried too, and led to this state.", "It has no gap, as the valence and conduction bands overlap, by at least 0.55 eV. r²SCAN puts europium's filled 4f states too high, which often closes a gap, and then makes its magnetic order unreliable. In that functional the crystal's electrons nearly fill whole bands, so the real one may well be a semiconductor."]}, "run_times": {"relaxation_and_ground_state": ["The learned potential PET-OMat, first guess at the structure, which DFT may not use (8 atoms): 14 s on 4 vCPUs (AMD EPYC).", "r²SCAN single point, 11 runs (spin-polarised): from 9 s (8 atoms, 72 k-points) to 47 s (8 atoms, 810 k-points) on 4 vCPUs (Intel Xeon), summing to 5.3 min.", "r²SCAN single point, 9 runs (spin-polarised): from 14 s (16 atoms, 392 k-points) to 37 s (8 atoms, 800 k-points) on 16 vCPUs, summing to 3.7 min.", "r²SCAN relaxation, 2 runs (8 atoms, spin-polarised): 13 s (384 k-points, 6 steps) and 43 s (392 k-points, 9 steps) on 16 vCPUs.", "r²SCAN single point, 8 runs (spin-polarised, light settings): from 28 s (8 atoms, 192 k-points) to 91 s (16 atoms, 200 k-points) on 4 vCPUs (Intel Xeon), summing to 8.1 min.", "r²SCAN single point (16 atoms, 224 k-points, spin-polarised, light settings): 75 s on 16 vCPUs (Intel Xeon).", "r²SCAN single point with band energies, 5 runs (8 atoms, 800 k-points, spin-polarised): from 19 s (bands at 561 k-points) to 69 s (bands at 560 k-points) on 16 vCPUs, summing to 2.8 min.", "Together these used 3.2 vCPU-hours."]}}